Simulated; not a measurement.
{"formula": "La2NbIr4Ge3", "space_group": "P-4m2", "property": "relaxed structure and formation energy", "method": {"name": "r²SCAN", "program": "dft", "known_error": "On alloys and other crystals with few anions or none in our tests, it missed measured formation enthalpies by 0.05 eV per atom and volumes by 1.5% on average. Its competing phases and elements may have used any of our builds. Put on one zero, their energies agreed within 0.13 meV per atom in nine of ten, but about one magnetic run in fifty ended in another state."}, "notes": ["A learned potential took the relaxation's first steps, and DFT finished it. No distortion of lower symmetry was looked for, except any that an order of spins or orbitals brings, so the crystal may be unstable against one.", "The values with spin–orbit coupling rest on a further run, with no atom moved. All the others leave it out.", "The hull is built from a list of measured and predicted phases of these elements, in the same method. Most of those were relaxed by a learned potential and then loosely by DFT, which in a few left the potential's cell as it was.", "In our tests the cohesive energies of 22 transition metals missed by 0.4 eV per atom on average, and a compound carries its elements' errors in proportion.", "The states at the Fermi level are averaged over about 0.1 eV.", "A label such as Ir1 counts that element's sites, in the structure's order.", "Our list of phases has no other structure of this formula, so none was compared."], "values": {"formation_energy_eV_per_atom": -0.843, "energy_above_hull_meV_per_atom": 15, "cohesive_energy_eV_per_atom": 6.29, "band_gap_eV": 0.0, "states_at_fermi_level_per_eV_per_atom": 0.73, "unenhanced_sommerfeld_coefficient_mJ_per_K2_per_mol_of_atoms": 1.72, "density_g_per_cm3": 11.83, "volume_Å3_per_atom": 19.06, "magnetic_order": "none", "formation_energy_with_spin_orbit_eV_per_atom": -0.839, "band_gap_with_spin_orbit_eV": 0.0, "states_at_fermi_level_with_spin_orbit_per_eV_per_atom": 0.64, "dimensions_of_bonding": 3, "is_polar": false, "nearest_neighbours_Å": {"Ir–Ge": 2.51, "Nb–Ir": 2.57, "La–Ge": 3.25}, "neighbours": {"La": "6 Ge (4 at 3.25 and 2 at 3.45 Å), 8 Ir (4 at 3.25 and 4 at 3.34 Å) and 2 Nb at 3.45 Å [1 more Ge at 3.92 Å]", "Nb": "4 Ir at 2.57 Å, 4 Ge at 3.00 Å and 4 La at 3.45 Å [distorted cuboctahedron]", "Ir1 and Ir2": "4 Ge at 2.51 Å, 4 Ir at 3.00 Å and 4 La at 3.34 Å", "Ir3": "3 Ge (1 at 2.51 and 2 at 2.57 Å), 2 Nb at 2.57 Å and 4 La at 3.25 Å", "Ge1": "4 Ir at 2.57 Å, 4 Nb at 3.00 Å and 4 La at 3.45 Å [distorted cuboctahedron]", "Ge2": "5 Ir at 2.51 Å and 4 La at 3.25 Å"}, "lowest_mixture_of_other_formulas": [{"formula": "La3Ir4Ge4", "space_group": "Immm", "share_of_atoms": 0.367, "formation_energy_eV_per_atom": -0.922, "structure_is_by_analogy": true}, {"formula": "LaIrGe", "space_group": "P2_13", "share_of_atoms": 0.3, "formation_energy_eV_per_atom": -0.943, "structure_is_by_analogy": true}, {"formula": "NbIrGe", "space_group": "F-43m", "share_of_atoms": 0.2, "formation_energy_eV_per_atom": -0.727, "structure_is_from": "Alexandria"}, {"formula": "NbIr3", "space_group": "P6_3/mmc", "share_of_atoms": 0.133, "formation_energy_eV_per_atom": -0.687, "structure_is_by_analogy": true}], "energy_above_that_mixture_meV_per_atom": 15}, "structure": {"cell": {"a": 4.238, "c": 10.61}, "sites": [["La", "2g", 0, 0.5, 0.2566], ["Nb", "1a", 0, 0, 0], ["Ir", "1c", 0.5, 0.5, 0.5], ["Ir", "1d", 0, 0, 0.5], ["Ir", "2g", 0, 0.5, 0.8623], ["Ge", "1b", 0.5, 0.5, 0], ["Ge", "2g", 0, 0.5, 0.626]], "relaxed_in": "r²SCAN", "before_relaxation": {"source": "a calculated one from the Alexandria database", "space_group": "P-4m2", "cell": {"a": 4.256, "c": 10.711}, "sites": [["La", "2g", 0, 0.5, 0.2569], ["Nb", "1a", 0, 0, 0], ["Ir", "1c", 0.5, 0.5, 0.5], ["Ir", "1d", 0, 0, 0.5], ["Ir", "2g", 0, 0.5, 0.8611], ["Ge", "1b", 0.5, 0.5, 0], ["Ge", "2g", 0, 0.5, 0.6268]]}}, "notes_on_the_results": {"notes": ["The formation energy is relative to double hcp La, bcc Nb, fcc Ir and diamond Ge.", "The NbIr₃ in the mixture lies 9 meV per atom below a measured form, which is in space group Pm-3m (COD 1538111).", "The relaxed crystal is itself among the listed phases, one from Alexandria.", "No lower state came from starting with parallel or opposed spins."]}, "run_times": {"relaxation_and_ground_state": ["The learned potential PET-MAD, first guess at the structure, which DFT may not use (10 atoms): 14 s on 4 vCPUs (AMD EPYC).", "r²SCAN single point, 8 runs (10 atoms): from 13 s (200 k-points, light settings) to 31 s (196 k-points, spin-polarised, light settings) on 4 vCPUs (AMD EPYC), summing to 2.9 min.", "r²SCAN single point, 3 runs (20 atoms, spin-polarised, light settings): from 21 s (100 k-points) to 54 s (128 k-points) on 16 vCPUs (AMD EPYC), summing to 1.7 min.", "r²SCAN relaxation (10 atoms, 196 k-points, 6 steps): 41 s on 4 vCPUs (AMD EPYC).", "r²SCAN single point with band energies (10 atoms, 256 k-points, bands at 115 k-points): 12 s on 16 vCPUs (AMD EPYC).", "r²SCAN single point with density of states (10 atoms, 147 k-points, 1,176-point k-mesh for the density of states): 34 s on 4 vCPUs (AMD EPYC).", "r²SCAN+SOC single point with density of states (10 atoms, 147 k-points, 1,176-point k-mesh for the density of states): 42 s on 16 vCPUs (AMD EPYC).", "Together these used 59 vCPU-minutes."]}}